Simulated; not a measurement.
{"formula": "NaAlCr2O8", "space_group": "C2/m", "property": "spin–orbit splittings at the band edges", "method": {"name": "r²SCAN with spin–orbit coupling", "program": "dft", "known_error": "In our tests on 11 semiconductors with no atom heavier than tellurium, r²SCAN's split-off energies were typically 5% under the measured ones (in Carrier and Wei, arXiv:cond-mat/0403409), while its gaps are usually too narrow, and its spin splittings have had only one test against measurement (Sakano et al., arXiv:1205.3005)."}, "notes": ["The bands, and so the gap, were made self-consistent with spin–orbit coupling, with no atom moved.", "The crystal has an inversion, which with time reversal keeps every level twofold, so no band's spins are split.", "Coordinates of k are in the reciprocal axes of the conventional cell.", "The remaining notes are on the crystal's structure and ground state.", "The gap in r²SCAN is typically 20 to 30% too narrow, by our tests."], "structure": {"cell": {"a": 8.407, "b": 5.381, "c": 6.765, "beta": 90.76}, "sites": [["Na", "2a", 0, 0, 0], ["Al", "2c", 0, 0, 0.5], ["Cr", "4i", 0.3607, 0, 0.725], ["O", "4i", 0.2201, 0, 0.5568], ["O", "4i", 0.2872, 0, 0.9397], ["O", "8j", 0.0289, 0.2437, 0.3014]], "relaxed_in": "r²SCAN", "starting_structure": "a calculated one from the Open Quantum Materials Database"}, "values": {"r²SCAN_gap_without_the_coupling_eV": 2.45, "r²SCAN_gap_with_the_coupling_eV": 2.45, "valence_top_at": "zone-boundary point k = (0, 0, 0.5)", "conduction_bottom_at": "zone-boundary point k = (1, 0, 0)", "valence_spin_splitting_meV": 0, "valence_spin_splitting_coefficient_α_eV_Å": 0, "conduction_spin_splitting_meV": 0, "conduction_spin_splitting_coefficient_α_eV_Å": 0}, "ground_state": {"method": "r²SCAN", "program": "dft", "energy_above_hull_meV_per_atom": 0, "magnetic_order": "none"}, "notes_on_the_results": {"notes": ["Without the coupling, neither edge is a threefold level that lies clear of the other bands, so no split-off energy is given."]}, "run_times": {"this_property": ["r²SCAN+SOC single point with band energies (12 atoms, 60 k-points, with a search for the band edges over many further k-points): 14 s on 16 vCPUs (Intel Xeon)."]}}